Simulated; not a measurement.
{"formula": "RbSrIrCl6", "space_group": "P312", "property": "Bader charges", "method": {"name": "r²SCAN+rVV10, with Bader's analysis of the density", "program": "our DFT code", "known_error": "In our tests on over 100 crystals, our DFT code's and VASP's mean charges of an element differed by 0.01 e in the median, and by about 0.3 e at most, in perchlorates, where our DFT code's match a calculation with all the electrons."}, "notes": ["A Bader charge is not an oxidation state: in a salt it's usually smaller, and in an alloy it also counts how the atoms share the space.", "Our own script averages the atoms' charges, and gives any maximum of the density on a bond between two like atoms of a non-metal or metalloid to those atoms.", "The values leave out spin–orbit coupling.", "The remaining notes are on the crystal's structure and ground state.", "In our tests on compounds of Rh, Ir, Pd, Pt or Au with oxygen or a halogen, the gap in r²SCAN+rVV10 was typically 30 to 50% narrower than HSE06's, which may itself be too wide.", "With spin–orbit coupling a gap in r²SCAN+rVV10 is usually too narrow, so it needn't be nearer the real one than the gap without."], "values": {"mean_charges_e": {"Rb": 0.88, "Sr": 1.63, "Ir": 1.07, "Cl": -0.6}, "mean_basin_volumes_Å3": {"Rb": 28.6, "Sr": 19.1, "Ir": 15.0, "Cl": 33.1}}, "structure": {"cell": {"a": 6.862, "c": 6.883}, "sites": [["Rb", "1a", 0, 0, 0], ["Sr", "1d", "1/3", "2/3", 0.5], ["Ir", "1f", "2/3", "1/3", 0.5], ["Cl", "6l", 0.3905, 0.0562, 0.7049]], "relaxed_in": "r²SCAN+rVV10", "starting_structure": "a calculated one from the Alexandria database"}, "ground_state": {"method": "r²SCAN+rVV10", "program": "our DFT code", "energy_above_hull_meV_per_atom": 84, "magnetic_order": "none"}, "notes_on_the_results": {"notes": ["The basins leave out 7% of the cell, where the density is under 0.001 electrons per bohr³."]}, "run_times": {"this_property": ["Our DFT code, r²SCAN+rVV10 single point with Bader charges (9 atoms, 150 k-points): 35 s on 4 vCPUs (Intel Xeon)."]}}